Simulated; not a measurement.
{"material": "amorphous SiO₂/largely crystalline HfO₂ with an oxide layer of 75% Gd and 25% Zr", "family": "dipole layers between amorphous silica and largely crystalline hafnia", "design": {"dopant": "Zr", "codopant": "Gd", "share": 75}, "added_cations_1e14_per_cm2": {"Gd": 5.44, "Zr": 1.81}, "method": "Learned potentials made this structure. NEP89 quenched the two films, and PET-MAD relaxed them, and then, with every mass set to 25 u, melted the middle of the stack at 5000 K, held it at 3200 K for 4.5 ps, cooled it to 1400 K in 9 ps and then to 100 K, and relaxed it. r²SCAN in VASP at 420 eV (PAW, Γ point, dipole correction) then relaxed it for up to 12 steps, towards 0.12 eV/Å. Atoms tagged 0 stayed where the potentials put them, and those tagged 2 moved as one body. A threshold shift is the vacuum step of a blank, which is the same stack with a layer of HfO₂, less this stack's. The learned potential is poor for open 4f shells, so it melted Y in place of Gd, and only the DFT relaxation tells the two apart. There Gd is trivalent, with its 4f electrons held in the core, so their levels are left out of the gap. Our DFT code has no PAW file of Eu, Gd or Yb with 4f in the core, so VASP calculated these cells. The undoped ones are our DFT code's.", "check_against_measurements": "This method missed its check: for six elements, differences between mean shifts were 0.32 V off, where 0.25 was allowed and predicting no change gives 0.44. That supports a large change's direction, and not its size. The other quantities are unchecked. Measured with Gd alone, in other stacks: about −0.35 V from a cap of unknown dose, though +0.11 V without the gate's silicon overlayer (Caraveo-Frescas et al., Applied Physics Letters, 2012). No measured shift was compared for Zr.", "limits": "There is no silicon channel, gate metal or fixed charge, and the layer was put at the interface by hand. The potentials have no explicit long-range electrostatics. PET-MAD's energies favour large dipoles more than r²SCAN's do, so it probably exaggerates differences between layers. The slab's free faces can set its gap. The melt's height is fixed by an assumed volume for each oxide, which the added thickness mostly repeats.", "note": "This is one small glass. Its step scatters from glass to glass by 0.6 to 1.2 V, depending on the layer, so only the mean of many is a prediction. A state's shares are of its weight inside VASP's PAW spheres, and another division would give other shares.", "zero_of_the_shifts": "The blank only adds HfO₂ to HfO₂, which should shift nothing, yet its vacuum step lies 0.26 ± 0.05 V from that of the stack with no layer, for an unknown cause. So the zero of these shifts is unsure by about that much, and those from the blank were mostly more negative than the measured ones. This layer's mean shift is negative from the blank and positive from the stack with no layer, so the calculation doesn't show which way it moves a threshold.", "threshold_shift_of_all_cells_V": {"mean": -0.244, "standard_error": 0.07, "cells": 128, "mean_from_the_stack_with_no_layer": 0.021}, "r2SCAN": {"vacuum_step_hafnia_less_silica_eV": -1.455, "slab_gap_eV": 4.34, "highest_filled_state_shares": {"Si": 0.0, "O": 0.93, "Hf": 0.01, "Zr": 0.0, "Gd": 0.05}, "lowest_empty_state_shares": {"Si": 0.0, "O": 0.15, "Hf": 0.84, "Zr": 0.01, "Gd": 0.01}, "threshold_shift_V": -0.566, "largest_force_left_eV_per_angstrom": 0.66, "dopants": {"Gd": {"effective_coordination_number": 5.17, "oxygen_bond_angstrom": 2.261, "share_of_its_oxygens_on_Si": 0.32, "share_of_its_oxygens_on_Hf": 0.68}, "Zr": {"effective_coordination_number": 5.51, "oxygen_bond_angstrom": 2.086, "share_of_its_oxygens_on_Si": 0.0, "share_of_its_oxygens_on_Hf": 0.82}}, "Si_O_Si_bridges": 43, "oxygens_on_one_Si": 10, "O_O_bonds": 0}, "structure_from_the_learned_potentials": {"cell_angstrom": [10.5, 10.5, 29.0], "elements": "Si O O Si O O Si O O O O O O O O O O O Si Si O Si O O O O Si Si O O Si O O Si Si O Si O Si Si O O O O Si Si O O O O O O O Si Si O O O Si Si Si O O Si O O O Si O O O Si O Hf Hf O Hf O O O Hf O O Hf O O O O O O Hf Hf Hf O O O O Hf O Hf Hf O O Hf Hf O O Hf O Hf Hf O Hf O Hf O Hf O O O O O Hf O O Hf O O O Hf O O O O O O O O O O O Hf O Hf O Zr Gd Gd O O Zr O Gd O O O O Gd O Gd O O O Gd O", "tags": "110110010111001001101111011001000100010100000111100100100011011010001010111222122112212221121211222211121221122221121111221122121121211221221112111111111111111111111", "positions_angstrom": [[5.255, 9.517, 10.802], [3.54, 6.796, 9.605], [6.627, 9.704, 5.301], [9.417, 1.303, 10.703], [7.757, 6.497, 12.032], [6.718, 4.893, 7.494], [4.509, 2.993, 8.208], [5.873, 2.922, 9.066], [7.6, 8.615, 7.592], [10.287, 0.668, 11.93], [5.343, 5.665, 11.209], [6.616, 9.446, 9.948], [5.556, 5.339, 5.157], [1.045, 4.351, 5.818], [4.023, 9.912, 9.82], [8.348, 3.036, 8.158], [1.243, 9.675, 5.432], [7.529, 4.605, 10.122], [1.865, 4.967, 11.941], [0.204, 8.68, 6.208], [4.754, 8.179, 11.554], [6.954, 0.746, 12.404], [2.224, 10.421, 12.696], [0.613, 5.243, 12.926], [4.457, 6.346, 7.277], [7.873, 1.336, 11.17], [4.125, 6.726, 11.112], [7.862, 9.688, 6.377], [9.864, 2.401, 6.121], [1.367, 4.59, 10.439], [4.021, 10.445, 8.317], [7.293, 3.114, 5.709], [2.915, 6.08, 5.184], [0.984, 3.113, 9.801], [3.371, 5.82, 8.34], [4.822, 3.277, 6.628], [7.117, 3.914, 8.738], [9.702, 0.348, 9.388], [1.555, 5.878, 6.074], [6.916, 5.935, 10.818], [3.652, 4.265, 8.757], [3.831, 10.454, 5.197], [1.917, 5.953, 7.655], [3.85, 1.557, 8.407], [6.113, 4.17, 6.156], [0.81, 9.922, 12.046], [6.845, 6.957, 9.538], [10.138, 7.352, 15.042], [5.392, 0.374, 11.724], [1.891, 1.73, 6.05], [5.171, 9.845, 7.336], [2.017, 2.035, 10.377], [8.015, 0.734, 6.866], [0.844, 2.901, 6.554], [0.347, 8.833, 14.818], [9.223, 9.119, 5.699], [2.683, 10.059, 7.482], [0.941, 3.118, 8.168], [10.304, 9.332, 9.324], [7.538, 8.346, 9.177], [2.395, 0.167, 5.995], [2.853, 6.282, 12.009], [7.479, 9.805, 12.853], [8.362, 2.306, 6.687], [0.894, 9.216, 10.554], [4.749, 7.971, 5.278], [0.517, 7.113, 5.816], [4.431, 6.442, 5.663], [9.062, 8.358, 9.746], [0.293, 8.938, 7.815], [9.991, 2.768, 10.367], [5.069, 9.499, 5.736], [9.978, 9.962, 15.508], [4.145, 3.665, 18.311], [6.526, 9.059, 19.626], [3.822, 9.01, 22.023], [4.939, 7.262, 22.312], [6.304, 0.259, 23.784], [2.31, 7.662, 19.081], [3.82, 5.515, 22.024], [4.937, 0.261, 22.31], [2.894, 5.245, 18.731], [7.587, 8.631, 17.776], [7.602, 9.004, 23.413], [3.822, 2.013, 22.022], [10.449, 7.227, 20.193], [9.072, 5.508, 22.024], [6.348, 2.005, 21.826], [8.746, 0.255, 23.835], [5.167, 7.288, 20.026], [0.483, 5.523, 14.865], [2.354, 9.009, 23.417], [1.16, 5.602, 19.644], [3.498, 3.763, 23.836], [5.32, 5.348, 18.032], [5.218, 3.655, 20.152], [8.746, 3.753, 23.834], [4.936, 3.764, 22.31], [8.751, 7.257, 23.841], [7.599, 2.004, 23.41], [3.846, 0.462, 18.517], [9.883, 4.222, 15.712], [4.97, 9.204, 18.168], [2.351, 2.011, 23.412], [4.093, 7.043, 18.333], [1.055, 3.761, 23.786], [9.073, 9.004, 22.023], [1.002, 9.054, 19.727], [10.062, 2.102, 18.012], [10.19, 7.256, 22.315], [10.186, 3.756, 22.311], [1.102, 9.0, 21.833], [7.602, 5.505, 23.413], [7.644, 0.272, 19.36], [8.995, 3.888, 17.475], [3.503, 7.263, 23.843], [6.622, 1.943, 19.76], [2.267, 0.081, 19.635], [10.289, 8.919, 18.139], [7.806, 7.397, 19.963], [6.35, 9.003, 21.829], [6.31, 7.257, 23.786], [3.087, 10.454, 14.878], [10.327, 0.263, 20.214], [6.305, 3.759, 23.784], [2.351, 5.512, 23.416], [3.576, 1.842, 14.169], [1.098, 2.005, 21.828], [7.946, 5.75, 17.675], [3.595, 3.91, 14.546], [6.349, 5.506, 21.828], [10.398, 5.578, 18.13], [1.099, 5.505, 21.83], [0.32, 3.792, 20.159], [7.857, 3.45, 19.296], [3.497, 0.262, 23.834], [9.071, 2.004, 22.02], [4.864, 7.293, 16.496], [1.06, 7.256, 23.791], [1.056, 0.261, 23.785], [5.18, 0.243, 20.232], [0.871, 1.91, 19.596], [5.342, 1.867, 18.178], [10.187, 0.255, 22.311], [7.156, 7.544, 15.114], [9.076, 7.284, 18.437], [3.373, 1.663, 11.908], [8.364, 7.997, 13.363], [4.211, 3.295, 16.373], [4.934, 9.975, 14.946], [6.157, 8.926, 16.172], [7.13, 0.27, 16.305], [6.038, 1.965, 15.533], [2.315, 5.195, 15.333], [6.619, 1.84, 13.491], [1.921, 8.82, 15.054], [5.344, 4.614, 14.35], [9.014, 0.102, 17.384], [7.355, 3.46, 16.439], [6.757, 5.39, 19.678], [0.102, 8.886, 13.125], [2.969, 0.394, 16.764], [2.791, 3.76, 12.562], [6.345, 5.596, 15.983], [2.692, 2.386, 18.854]]}, "structure_after_r2SCAN": {"cell_angstrom": [10.5, 10.5, 29.0], "elements": "Si O O Si O O Si O O O O O O O O O O O Si Si O Si O O O O Si Si O O Si O O Si Si O Si O Si Si O O O O Si Si O O O O O O O Si Si O O O Si Si Si O O Si O O O Si O O O Si O Hf Hf O Hf O O O Hf O O Hf O O O O O O Hf Hf Hf O O O O Hf O Hf Hf O O Hf Hf O O Hf O Hf Hf O Hf O Hf O Hf O O O O O Hf O O Hf O O O Hf O O O O O O O O O O O Hf O Hf O Zr Gd Gd O O Zr O Gd O O O O Gd O Gd O O O Gd O", "tags": "110110010111001001101111011001000100010100000111100100100011011010001010111222122112212221121211222211121221122221121111221122121121211221221112111111111111111111111", "positions_angstrom": [[5.295, 9.464, 10.798], [3.53, 6.781, 9.614], [6.627, 9.704, 5.301], [9.479, 1.244, 10.746], [7.774, 6.414, 12.046], [6.718, 4.893, 7.494], [4.509, 2.993, 8.208], [5.869, 2.924, 9.07], [7.6, 8.615, 7.592], [10.381, 0.58, 11.949], [5.351, 5.614, 11.176], [6.625, 9.401, 9.912], [5.556, 5.339, 5.157], [1.045, 4.351, 5.818], [4.061, 9.954, 9.841], [8.348, 3.036, 8.158], [1.243, 9.675, 5.432], [7.555, 4.565, 10.126], [1.901, 4.876, 11.947], [0.204, 8.68, 6.208], [4.752, 8.133, 11.527], [7.064, 0.587, 12.429], [2.343, 10.313, 12.611], [0.644, 5.099, 12.936], [4.457, 6.346, 7.277], [7.943, 1.275, 11.222], [4.132, 6.673, 11.112], [7.862, 9.688, 6.377], [9.864, 2.401, 6.121], [1.411, 4.529, 10.439], [4.021, 10.445, 8.317], [7.293, 3.114, 5.709], [2.915, 6.08, 5.184], [0.985, 3.072, 9.793], [3.371, 5.82, 8.34], [4.822, 3.277, 6.628], [7.117, 3.914, 8.738], [9.739, 0.305, 9.42], [1.555, 5.878, 6.074], [6.933, 5.886, 10.821], [3.652, 4.265, 8.757], [3.831, 10.454, 5.197], [1.917, 5.953, 7.655], [3.85, 1.557, 8.407], [6.113, 4.17, 6.156], [0.891, 9.816, 12.026], [6.877, 6.911, 9.539], [10.354, 7.167, 15.075], [5.494, 0.282, 11.756], [1.891, 1.73, 6.05], [5.171, 9.845, 7.336], [2.005, 1.96, 10.326], [8.015, 0.734, 6.866], [0.844, 2.901, 6.554], [0.374, 8.711, 14.81], [9.223, 9.119, 5.699], [2.683, 10.059, 7.482], [0.941, 3.118, 8.168], [10.324, 9.287, 9.329], [7.561, 8.303, 9.169], [2.395, 0.167, 5.995], [2.877, 6.198, 12.019], [7.605, 9.616, 12.726], [8.362, 2.306, 6.687], [0.94, 9.14, 10.529], [4.749, 7.971, 5.278], [0.517, 7.113, 5.816], [4.431, 6.442, 5.663], [9.082, 8.312, 9.735], [0.293, 8.938, 7.815], [10.013, 2.721, 10.4], [5.069, 9.499, 5.736], [9.716, 9.666, 15.337], [4.25, 3.39, 18.315], [6.598, 8.702, 19.572], [3.927, 8.696, 21.961], [5.044, 6.947, 22.249], [6.41, -0.056, 23.722], [2.339, 7.279, 19.112], [3.926, 5.201, 21.961], [5.042, -0.054, 22.247], [2.973, 4.911, 18.74], [7.587, 8.277, 17.734], [7.708, 8.69, 23.35], [3.927, 1.698, 21.959], [10.492, 6.914, 20.128], [9.178, 5.193, 21.961], [6.454, 1.69, 21.763], [8.852, -0.06, 23.772], [5.242, 6.991, 20.039], [0.544, 5.288, 14.874], [2.459, 8.694, 23.354], [1.22, 5.306, 19.588], [3.603, 3.448, 23.773], [5.41, 5.087, 18.084], [5.319, 3.334, 20.13], [8.852, 3.438, 23.771], [5.042, 3.449, 22.247], [8.857, 6.942, 23.778], [7.704, 1.689, 23.348], [4.031, 0.168, 18.396], [9.978, 3.917, 15.658], [4.999, 8.816, 18.178], [2.457, 1.696, 23.349], [4.138, 6.716, 18.369], [1.161, 3.447, 23.723], [9.179, 8.69, 21.96], [1.035, 8.734, 19.636], [10.167, 1.776, 17.927], [10.296, 6.942, 22.253], [10.292, 3.441, 22.248], [1.208, 8.685, 21.77], [7.707, 5.191, 23.35], [7.695, -0.064, 19.354], [9.106, 3.577, 17.402], [3.608, 6.949, 23.78], [6.728, 1.639, 19.728], [2.235, -0.303, 19.069], [10.321, 8.62, 18.055], [7.895, 7.101, 19.912], [6.455, 8.688, 21.766], [6.415, 6.942, 23.723], [3.36, 10.205, 14.618], [10.47, -0.036, 20.177], [6.411, 3.445, 23.721], [2.456, 5.197, 23.353], [3.774, 1.655, 14.076], [1.204, 1.69, 21.765], [8.047, 5.403, 17.611], [3.68, 3.71, 14.484], [6.455, 5.192, 21.765], [10.502, 5.285, 18.052], [1.205, 5.19, 21.767], [0.412, 3.465, 20.083], [7.985, 3.092, 19.248], [3.603, -0.052, 23.772], [9.176, 1.689, 21.957], [4.765, 6.93, 16.485], [1.165, 6.941, 23.728], [1.161, -0.054, 23.723], [5.219, -0.04, 20.149], [0.964, 1.595, 19.474], [5.479, 1.652, 18.148], [10.293, -0.059, 22.248], [7.168, 7.242, 15.159], [9.131, 6.977, 18.344], [3.494, 1.597, 11.747], [8.416, 7.838, 13.445], [4.401, 3.267, 16.337], [4.996, 9.286, 14.489], [6.008, 8.573, 16.102], [6.978, -0.126, 16.326], [6.008, 1.664, 15.601], [2.366, 4.948, 15.275], [6.79, 1.584, 13.609], [1.883, 9.015, 15.213], [5.355, 4.474, 14.173], [8.944, -0.216, 17.319], [7.463, 3.101, 16.442], [6.913, 5.052, 19.648], [0.263, 8.748, 13.117], [3.848, 0.229, 16.454], [2.833, 3.645, 12.531], [6.327, 5.244, 15.952], [2.827, 2.046, 18.773]]}, "run_times": ["melt and quench of 2 cells with the learned potential PET-MAD, 64 runs (165 atoms): 2,067 to 12,737 s each on 4 vCPUs (AMD EPYC, Intel Xeon).", "r²SCAN relaxation in VASP, 128 runs (165 atoms): 1,001 to 4,158 s each on 16 vCPUs (AMD EPYC, Intel Xeon).", "HSE06 single point in VASP, 4 runs (165 atoms): 1,374 to 1,859 s each on 16 vCPUs (AMD EPYC, Intel Xeon)."]}